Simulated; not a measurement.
{"formula": "AlTiV2O6", "space_group": "R3", "property": "altermagnetism and spin splitting", "method": {"name": "r²SCAN+U (U = 1.4 eV on Ti and 1 eV on V)", "program": "dft", "known_error": "Its classing of a given order agreed with a second analysis for all 137 antiferromagnets in our tests, so it is as sure as the calculated order and structure."}, "notes": ["The remaining notes are on the crystal's structure and ground state.", "In our tests on oxides, the gap in r²SCAN with a U missed measured ones by 0.5 eV on average, and was about as often too wide as too narrow.", "r²SCAN+U can choose the wrong magnetic order, or give one to a crystal that really has none."], "structure": {"cell": {"a": 4.993, "c": 13.724}, "sites": [["Al", "3a", 0, 0, 0], ["Ti", "3a", 0, 0, 0.4981], ["V", "3a", 0, 0, 0.2028], ["V", "3a", 0, 0, 0.7001], ["O", "9b", 0.0129, 0.3776, 0.2695], ["O", "9b", 0.0207, 0.6492, 0.7636]], "relaxed_in": "r²SCAN+U (U = 1.4 eV on Ti and 1 eV on V)", "starting_structure": "a calculated one from the Alexandria database"}, "values": {"is_altermagnet": false, "largest_spin_moment_within_a_sphere_μB": 1.97}, "ground_state": {"method": "r²SCAN+U", "program": "dft", "energy_above_hull_meV_per_atom": 46, "magnetic_order": "antiferromagnetic"}, "notes_on_the_results": {"notes": ["In the calculated order, spins are parallel out to 3.66 Å, and opposed in all of the V1–V2 pairs at 3.70 Å and in none of the V1–V1 pairs at 4.99 Å. An element's sites are numbered as they come in the structure. The real crystal's pattern can be another.", "It isn't an altermagnet, since a translation takes one spin's atoms to the other's, which makes the two spins' bands the same at every k-point. None of the orders that were searched is one."]}}